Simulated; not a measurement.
{"formula": "La2YHfAs4", "space_group": "P2/m", "property": "relaxed structure and formation energy", "method": {"name": "r²SCAN+rVV10", "program": "dft"}, "notes": ["A learned potential took the relaxation's first steps, and DFT finished it. No distortion of lower symmetry was looked for, except any that an order of spins or orbitals brings, so the crystal may be unstable against one.", "The values with spin–orbit coupling rest on a further run, with no atom moved. All the others leave it out.", "The hull is built from a list of measured and predicted phases of these elements, in the same method. Most of those were relaxed by a learned potential and then loosely by DFT, which in a few left the potential's cell as it was.", "In our tests the cohesive energies of 22 transition metals missed by 0.4 eV per atom on average, and a compound carries its elements' errors in proportion.", "The states at the Fermi level are averaged over about 0.1 eV.", "A label such as La1 counts that element's sites, in the structure's order.", "Our list of phases has no other structure of this formula, so none was compared."], "structure": {"cell": {"a": 7.157, "b": 4.124, "c": 7.212, "beta": 109.13}, "sites": [["La", "1a", 0, 0, 0], ["La", "1e", 0.5, 0.5, 0], ["Y", "1f", 0, 0.5, 0.5], ["Hf", "1g", 0.5, 0, 0.5], ["As", "2m", 0.2531, 0, 0.7279], ["As", "2n", 0.2687, 0.5, 0.2779]], "relaxed_in": "r²SCAN+rVV10", "before_relaxation": {"source": "a calculated one from the Alexandria database", "space_group": "P2/m", "cell": {"a": 7.189, "b": 4.146, "c": 7.23, "beta": 109.2}, "sites": [["La", "1a", 0, 0, 0], ["La", "1e", 0.5, 0.5, 0], ["Y", "1f", 0, 0.5, 0.5], ["Hf", "1g", 0.5, 0, 0.5], ["As", "2m", 0.2535, 0, 0.7288], ["As", "2n", 0.2685, 0.5, 0.2772]]}}, "values": {"formation_energy_eV_per_atom": -1.648, "energy_above_hull_meV_per_atom": 20, "cohesive_energy_eV_per_atom": 5.62, "band_gap_eV": 0.0, "states_at_fermi_level_per_eV_per_atom": 0.23, "unenhanced_sommerfeld_coefficient_mJ_per_K2_per_mol_of_atoms": 0.55, "density_g_per_cm3": 6.98, "volume_Å3_per_atom": 25.14, "magnetic_order": "none", "formation_energy_with_spin_orbit_eV_per_atom": -1.649, "band_gap_with_spin_orbit_eV": 0.0, "states_at_fermi_level_with_spin_orbit_per_eV_per_atom": 0.23, "dimensions_of_bonding": 3, "is_polar": false, "nearest_neighbours_Å": {"Hf–As": 2.78, "Y–As": 2.88, "La–As": 2.99}, "neighbours": {"La1": "6 As (4 at 3.07 and 2 at 3.08 Å) [LaAs₆ octahedron, angles 84 to 96°]", "La2": "6 As at 2.99 Å [LaAs₆ octahedron, angles 84 to 96°]", "Y": "6 As at 2.88 Å [YAs₆ octahedron, angles 85 to 95°]", "Hf": "6 As (2 at 2.78 and 4 at 2.80 Å) [HfAs₆ octahedron, angles 85 to 95°]", "As1": "1 Hf at 2.78 Å, 2 Y at 2.88 Å and 3 La (2 at 2.99 and 1 at 3.08 Å)", "As2": "2 Hf at 2.80 Å, 1 Y at 2.88 Å and 3 La (1 at 2.99 and 2 at 3.07 Å)"}, "lowest_mixture_of_other_formulas": [{"formula": "LaAs", "space_group": "Fm-3m", "share_of_atoms": 0.5, "formation_energy_eV_per_atom": -1.834, "structure_is_from": "the Materials Project"}, {"formula": "HfAs", "space_group": "P6_3/mmc", "share_of_atoms": 0.25, "formation_energy_eV_per_atom": -1.174, "structure_is_from": "the Materials Project"}, {"formula": "YAs", "space_group": "Fm-3m", "share_of_atoms": 0.25, "formation_energy_eV_per_atom": -1.831, "structure_is_from": "the Materials Project"}], "energy_above_that_mixture_meV_per_atom": 20}, "notes_on_the_results": {"notes": ["Through its 6 As, La1 shares edges with 6 La, 4 Y and 2 Hf, and corners with 6 Hf. Through its 6 As, La2 shares edges with 6 La, 2 Y and 4 Hf, and corners with 6 Y. Through its 6 As, Y shares edges with 6 La, 2 Y and 4 Hf, and corners with 6 La. Through its 6 As, Hf shares edges with 6 La, 4 Y and 2 Hf, and corners with 6 La.", "The formation energy is relative to double hcp La, hcp Y (ferromagnetic in r²SCAN+rVV10, unlike the real metal; the moments lower that metal by about 40 meV per Y atom), hcp Hf and grey As.", "No lower state came from starting with parallel spins."], "on_the_method": {"known_error": "On compounds with a large volume per atom in our tests, it missed measured formation enthalpies by 0.06 eV per atom and volumes by 1.7% on average. Its competing phases and elements may have used any of our builds. Put on one zero, their energies agreed within 0.13 meV per atom in nine of ten, but about one magnetic run in fifty ended in another state."}}, "run_times": {"relaxation_and_ground_state": ["The learned potential PET-MAD, first guess at the structure, which DFT may not use (8 atoms): 21 s on 4 vCPUs (Intel Xeon).", "r²SCAN+rVV10 single point, 2 runs (8 atoms): 11 s (144 k-points, light settings) and 13 s (54 k-points, spin-polarised) on 4 vCPUs (AMD EPYC).", "r²SCAN+rVV10 single point, 3 runs (8 atoms): from 9 s (144 k-points, spin-polarised, light settings) to 13 s (420 k-points) on 16 vCPUs (AMD EPYC), summing to 31 s.", "r²SCAN+rVV10 relaxation (8 atoms, 200 k-points, 5 steps): 13 s on 16 vCPUs (AMD EPYC).", "r²SCAN+rVV10 single point with band energies (8 atoms, 240 k-points, bands at 324 k-points): 15 s on 16 vCPUs (AMD EPYC).", "r²SCAN+rVV10 single point with density of states (8 atoms, 96 k-points, 768-point k-mesh for the density of states): 13 s on 16 vCPUs (AMD EPYC).", "r²SCAN+rVV10+SOC single point with density of states (8 atoms, 96 k-points, 768-point k-mesh for the density of states): 37 s on 16 vCPUs (AMD EPYC).", "Together these used 32 vCPU-minutes."]}}